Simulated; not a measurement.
{"molecule": "PH3", "what": "How phosphine ionises, takes up an electron and breaks into ions, in the gas", "formula": "H3P", "about": "Each species is calculated as one molecule in vacuum, in its lowest form found. Molecules are chosen to fill series, and some have never been made.", "series": ["The ions of MH3, in the gas", "The ions of PH2X, in the gas", "The ions of PX3, in the gas", "The ions of PHₙ, in the gas", "The ions of PH₃₋ₙMeₙ, in the gas", "The ions of PH₃₋ₙEtₙ, in the gas", "The ions of PH₃₋ₙ(iPr)ₙ, in the gas", "The ions of PH₃₋ₙ(CF3)ₙ, in the gas", "The ions of PH₃₋ₙ(vinyl)ₙ, in the gas", "The ions of PH₃₋ₙ(SiH3)ₙ, in the gas", "The ions of PH₃₋ₙFₙ, in the gas", "The ions of PH₃₋ₙClₙ, in the gas", "The ions of PH₃₋ₙBrₙ, in the gas", "The ions of PH₃₋ₙIₙ, in the gas", "The ions of PH₃₋ₙ(NCO)ₙ, in the gas", "The ions of PH₃₋ₙ(NH2)ₙ, in the gas", "The ions of PH₃₋ₙ(NHMe)ₙ, in the gas", "The ions of PH₃₋ₙ(NMe2)ₙ, in the gas", "The ions of PH₃₋ₙ(NEtMe)ₙ, in the gas", "The ions of PH₃₋ₙ(NEt2)ₙ, in the gas", "The ions of PH₃₋ₙ(OH)ₙ, in the gas", "The ions of PH₃₋ₙ(OMe)ₙ, in the gas", "The ions of PH₃₋ₙ(OEt)ₙ, in the gas", "The ions of PH₃₋ₙ(OiPr)ₙ, in the gas", "The ions of PH₃₋ₙ(SH)ₙ, in the gas", "The ions of PH₃₋ₙ(SMe)ₙ, in the gas", "Ions by the loss of H from MH3, in the gas", "Ions by the loss of H from PH2X, in the gas", "Ions by the loss of X from PH2X, in the gas", "Ions by the loss of X from PX3, in the gas", "Ions by the loss of H from PHₙ, in the gas", "Ions by the loss of H from PH₃₋ₙMeₙ, in the gas", "Ions by the loss of H from PH₃₋ₙFₙ, in the gas", "Ions by the loss of H from PH₃₋ₙClₙ, in the gas", "Ions by the loss of H from PH₃₋ₙBrₙ, in the gas", "Ions by the loss of H from PH₃₋ₙ(NHMe)ₙ, in the gas", "Ions by the loss of H from PH₃₋ₙ(NEtMe)ₙ, in the gas", "Ions by the loss of H from PH₃₋ₙ(NEt2)ₙ, in the gas", "Ions by the loss of H from PH₃₋ₙ(OiPr)ₙ, in the gas"], "method": {"program": "PySCF 2.15.1, with density fitting. Our own code converges most of its orbitals, by direct minimisation, moves the atoms, and does some of its sums in a faster order.", "structures": "Relaxed in ωB97X-D3(BJ) and def2-TZVP (def2-SVP on C and H past 12 atoms), with core potentials beyond Kr, and with diffuse s and p functions for an anion. Differences of its forces gave the harmonic vibrations. Hirshfeld's charges and spins rest on spherical, spin-restricted Hartree–Fock atoms in their ground configurations, with fractional fillings.", "search": "A neutral's shapes, conformers and spins were searched with the learned potential OrbMol-v2, and then with DFT. Each ion was relaxed in its likely spins, first in def2-SVP, from the neutral's structure, from forms that the potential proposed and, with up to 8 atoms, from stretched and bent ones. It's the lowest form that any start reached, even if its bonds changed. Other isomers weren't searched for, and may lie lower.", "energies": "Differences of single points on those structures, with all electrons and scalar relativity (X2C), in x2c-TZVPPall with diffuse s, p and d functions (on H, x2c-TZVPall with a diffuse s). Each electronic state is the lowest found in ωB97X-D3(BJ), and the other methods start from it. Open shells are unrestricted, and so is a singlet where that was found to lower it. The main method is ωB97M-V, whose VV10 term is added after convergence, and B2GP-PLYP is a double hybrid. Each species has the spin that is lowest in ωB97M-V, unless all three other functionals put another lower. PBE0, and r²SCAN more so, tend to spread a hole or an extra electron too widely, which makes such ions too stable. An anion counts only if it holds its electron, in ωB97M-V and at its own structure, since the energy of one that doesn't depends on the basis.", "CCSD(T)": "On BHandHLYP's determinant of the same state, in x2c-QZVPPall with diffuse s to f functions (on H, x2c-TZVPPall with diffuse s and p). The empty orbitals are cut to the natural ones with fillings over about 10⁻⁴, and MP2 adds the rest. The valence is correlated, with the outer core of groups 1 to 12 and the filled d shell of groups 13 and 14. It isn't extrapolated to a complete basis.", "shared_terms": "Every method's value includes the same spin–orbit shift, from two-component X2C with Boettger's screening, in a split-valence basis, with 30% exact and 70% non-collinear Slater exchange, whose spin part is scaled where a transition metal's spin would otherwise change. In tests that scaling itself lowered a state by up to 0.14 eV (2% of an ionisation energy), and which states had it isn't recorded. The shift can also miss much of a degenerate level's lowering, which matters most in small radicals of heavy metals. Adiabatic values and thresholds are for 0 K, with the same unscaled zero-point energies. Vertical ones have none. An affinity is positive where the anion lies below the neutral.", "neutrals_whose_search_was_refined_in_PBE0-D3(BJ)_in_dft": ["PH3", "PH2"]}, "checks_against_measurements": ["On 58 measured vertical ionisation energies of main-group molecules (all closed-shell, and mostly halides, hydrides and organics), ωB97M-V is off by a mean of 0.14 eV (1.3%), which passes the limit of 3% that was set beforehand, as do its trends. Its mean signed error is -0.7%, and its largest is 0.64 eV. Its differences between related molecules are 8% off, and 123 of the 123 that are clearly not zero have the right sign. The other methods' mean errors are PBE0-D3(BJ) 2.6% on 58, r²SCAN-D4 3.9% on 58, B2GP-PLYP-D3(BJ) 1.5% on 58, CCSD(T) 0.8% on 57.", "On 34 measured adiabatic ionisation energies of main-group molecules (mostly small hydrides, halides and alkyls, and none of Ga, In, Sn or Zn), ωB97M-V is off by a mean of 0.16 eV (1.6%), which passes the limit of 3% that was set beforehand, as do its trends. It had no case like this one, so this counts as unchecked.", "On 16 measured thresholds of dissociative ionisation (of halomethanes, three hydrides and three carbonyls), ωB97M-V is off by a mean of 0.25 eV (2.1%), which passes the limit of 3% that was set beforehand, as do its trends. It had no case like this one, so this counts as unchecked.", "Vertical affinities and the other thresholds have no check of their own."], "check_of_the_search": "120 of these molecules, of up to 25 atoms, were drawn at random and calculated again from other starts, with twice the search. Of 63 main-group ones, 59 kept their ionisation energies and adiabatic affinity within 0.05 eV (about 0.5% of an ionisation energy), and in 1 a value changed by over 0.2 eV or only one search found the ion. Of 57 with a transition metal, 54 kept their ionisation energies and adiabatic affinity within 0.05 eV (about 0.5% of an ionisation energy), and in none a value changed by over 0.2 eV or only one search found the ion.", "check_in_a_second_code": "Psi4 1.11 repeated ωB97M-V's single points for 56 small molecules drawn at random, from its own first guess and with no search for the electronic state. Of 99 adiabatic ionisation energies and affinities, 88 agree within 0.02 eV (about 0.2% of an ionisation energy, or 1% of an affinity), and 9 differ by over 0.1 eV. In 8 of those Psi4's total energies are the higher, as they would be if it stopped in a higher state. The median difference is 0.3 meV. ", "ionisation": {"vertical_ionisation_energy": {"eV": {"ωB97M-V": 10.55, "PBE0-D3(BJ)": 10.45, "r²SCAN-D4": 10.41, "B2GP-PLYP-D3(BJ)": 10.44, "CCSD(T)": 10.56}, "agreement": "They agree on its sign, and span 0.15 eV (1% of ωB97M-V's).", "of_which_eV": {"spin–orbit": 0.0}}, "adiabatic_ionisation_energy": {"eV": {"ωB97M-V": 9.85, "PBE0-D3(BJ)": 9.72, "r²SCAN-D4": 9.68, "B2GP-PLYP-D3(BJ)": 9.68, "CCSD(T)": 9.81}, "agreement": "They agree on its sign, and span 0.17 eV (2% of ωB97M-V's).", "of_which_eV": {"zero-point": -0.01, "spin–orbit": 0.0}}, "the_ion's_relaxation_from_the_neutral's_structure_in_ωB97M-V_eV": -0.69, "the_orbital_that_is_emptied_in_ωB97M-V": {"percent_on": {"P 3p": 75, "P 3s": 16, "H 1s": 8}, "rms_radius_Å": 1.4, "without_that_electron_it_is_a": "doublet"}}, "attachment": {"notes": ["At the neutral's structure, PH3⁻ isn't bound in these calculations, so no vertical affinity is given.", "No form of PH3⁻ was found that holds its electron and lies less than 1 eV above PH3, in ωB97X-D3(BJ) and without zero-point energy."]}, "breaking": {"a_threshold_is": "The least energy that an electron has to bring, for two parts at rest in their lowest forms. An ion can appear later than that, since no barrier or rate of breaking is calculated, and attachment happens only at the molecule's resonances, which aren't calculated either. A negative threshold means that the step gives out energy. To break a bond into neutrals or an ion pair, an electron usually has to excite the molecule first, which can take several eV more than the energy given. Only the breaks that are listed were calculated, and another, such as one within a ligand or the loss of H2 or HX, may need less.", "breaks": [{"parts": [{"species": "PH2", "name": "phosphorus dihydride", "spins": {"PH2": "doublet", "PH2⁺": "singlet", "PH2⁻": "singlet"}, "in_ωB97M-V_eV": {"adiabatic ionisation energy": 9.68, "adiabatic electron affinity": 1.23}}, {"species": "H", "name": "hydrogen atom", "spins": {"H": "doublet", "H⁺": "singlet", "H⁻": "singlet"}, "in_ωB97M-V_eV": {"adiabatic ionisation energy": 13.45, "adiabatic electron affinity": 0.76}}], "thresholds": [{"bond dissociation energy at 0 K": "PH3 → PH2 + H", "eV": {"ωB97M-V": 3.5, "PBE0-D3(BJ)": 3.36, "r²SCAN-D4": 3.35, "B2GP-PLYP-D3(BJ)": 3.38, "CCSD(T)": 3.47}, "agreement": "They agree on its sign, and span 0.15 eV (4% of ωB97M-V's).", "of_which_eV": {"zero-point": -0.29, "spin–orbit": 0.0}}, {"dissociative ionisation": "e⁻ + PH3 → PH2⁺ + H + 2 e⁻", "eV": {"ωB97M-V": 13.18, "PBE0-D3(BJ)": 13.35, "r²SCAN-D4": 13.51, "B2GP-PLYP-D3(BJ)": 13.18, "CCSD(T)": 13.26}, "agreement": "They agree on its sign, and span 0.33 eV (3% of ωB97M-V's).", "of_which_eV": {"zero-point": -0.29, "spin–orbit": 0.0}, "dissociation_energy_of_PH3⁺_into_these_in_ωB97M-V_eV": 3.34}, {"dissociative ionisation": "e⁻ + PH3 → PH2 + H⁺ + 2 e⁻", "eV": {"ωB97M-V": 16.96, "PBE0-D3(BJ)": 17.0, "r²SCAN-D4": 16.96, "B2GP-PLYP-D3(BJ)": 16.96, "CCSD(T)": 17.07}, "agreement": "They agree on its sign, and span 0.11 eV (1% of ωB97M-V's).", "of_which_eV": {"zero-point": -0.29, "spin–orbit": 0.0}, "dissociation_energy_of_PH3⁺_into_these_in_ωB97M-V_eV": 7.11}, {"dissociative attachment": "e⁻ + PH3 → PH2⁻ + H", "eV": {"ωB97M-V": 2.28, "PBE0-D3(BJ)": 2.22, "r²SCAN-D4": 2.23, "B2GP-PLYP-D3(BJ)": 2.28, "CCSD(T)": 2.25}, "agreement": "They agree on its sign, and span 0.06 eV (3% of ωB97M-V's).", "of_which_eV": {"zero-point": -0.31, "spin–orbit": 0.0}}, {"dissociative attachment": "e⁻ + PH3 → PH2 + H⁻", "eV": {"ωB97M-V": 2.74, "PBE0-D3(BJ)": 2.78, "r²SCAN-D4": 2.67, "B2GP-PLYP-D3(BJ)": 2.87, "CCSD(T)": 2.75}, "agreement": "They agree on its sign, and span 0.20 eV (7% of ωB97M-V's).", "of_which_eV": {"zero-point": -0.29, "spin–orbit": 0.0}}, {"ion pair": "e⁻ + PH3 → PH2⁺ + H⁻ + e⁻", "eV": {"ωB97M-V": 12.42, "PBE0-D3(BJ)": 12.77, "r²SCAN-D4": 12.83, "B2GP-PLYP-D3(BJ)": 12.67, "CCSD(T)": 12.54}, "agreement": "They agree on its sign, and span 0.41 eV (3% of ωB97M-V's).", "of_which_eV": {"zero-point": -0.29, "spin–orbit": 0.0}}]}], "notes": ["In ωB97M-V the lowest dissociative ionisation here is e⁻ + PH3 → PH2⁺ + H + 2 e⁻, at 13.18 eV. It's the lowest in the other methods too.", "In ωB97M-V the lowest dissociative attachment here is e⁻ + PH3 → PH2⁻ + H, at 2.28 eV. It's the lowest in the other methods too."]}, "structures": [{"species": "PH3", "spin": "singlet", "in_ωB97X-D3(BJ)": {"parts": [{"part": "P", "count": 1, "Hirshfeld_charge_e": 0.01}, {"part": "H", "count": 3, "distances_Å": {"P–H": 1.416}, "Hirshfeld_charge_e": 0.0}], "angles_degrees": {"H–P–H": [94]}, "zero_point_energy_eV": 0.663, "harmonic_wavenumbers_cm⁻¹": "1024 1156 1156 2450 2457 2458", "atoms_Å": "P 0.000 0.000 0.000; H 1.232 -0.598 -0.362; H 0.570 1.283 0.187; H 0.122 -0.357 1.365"}}, {"species": "PH3⁺", "spin": "doublet", "⟨S²⟩_in_ωB97M-V": 0.75, "starts_relaxed": {"by the learned potential": 18, "by DFT": 7}, "in_ωB97X-D3(BJ)": {"parts": [{"part": "P", "count": 1, "Hirshfeld_charge_e": 0.63, "Hirshfeld_spin": 0.89}, {"part": "H", "count": 3, "distances_Å": {"P–H": 1.402}, "Hirshfeld_charge_e": 0.12, "Hirshfeld_spin": 0.04}], "angles_degrees": {"H–P–H": [113]}, "zero_point_energy_eV": 0.652, "harmonic_wavenumbers_cm⁻¹": "761 1056 1057 2503 2570 2570", "atoms_Å": "P 0.000 0.000 0.000; H 0.980 -0.760 -0.653; H 0.255 1.378 -0.045; H -0.282 -0.464 1.292"}}], "run_times": ["ωB97X-D3(BJ) relaxations of a neutral species, with its vibrations, and its single points in four functionals and with spin–orbit coupling, and its ions at that structure, its Hartree–Fock orbitals and its dipole in small fields, in PySCF, 3 runs (1 to 4 atoms): 6 to 41 s each on 4 vCPUs (AMD EPYC).", "CCSD(T) in a quadruple-zeta basis, in PySCF, 8 runs (1 to 4 atoms): 4 to 12 s each on 4 vCPUs (AMD EPYC).", "search over the ions' shapes, conformers and spins, with the learned potential OrbMol-v2, 2 runs (3 to 4 atoms): 14 to 16 s each on 4 vCPUs (AMD EPYC).", "ωB97X-D3(BJ) relaxations of a cation, with its vibrations, and its single points in four functionals and with spin–orbit coupling, in PySCF, 3 runs (1 to 4 atoms): 4 to 34 s each on 4 vCPUs (AMD EPYC).", "ωB97X-D3(BJ) relaxations of an anion, in PySCF (4 atoms): 18 s on 4 vCPUs (AMD EPYC).", "ωB97X-D3(BJ) relaxations of an anion, with its vibrations, and its single points in four functionals and with spin–orbit coupling, in PySCF, 2 runs (1 to 3 atoms): 4 to 25 s each on 4 vCPUs (AMD EPYC)."]}